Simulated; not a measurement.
{"formula": "Cd2Mn(PO4)2", "space_group": "P-1", "property": "relaxed structure and formation energy", "method": {"name": "r²SCAN+U (U = 1.7 eV on Mn)", "program": "dft", "known_error": "On oxides and halides with a U in our tests, it missed measured formation enthalpies by 0.03 eV per atom and volumes by 1% on average. Its competing phases and elements may have used any of our builds. Put on one zero, their energies agreed within 0.13 meV per atom in nine of ten, but about one magnetic run in fifty ended in another state."}, "notes": ["The hull is built from a list of measured and predicted phases of these elements, in the same method. Most of those were relaxed by a learned potential and then loosely by DFT, which in a few left the potential's cell as it was.", "The energies of the metals with a U, and of O₂, F₂ and Cl₂, each have a shift that is fitted to measured formation enthalpies.", "A label such as O1 counts that element's sites, in the structure's order.", "The formation energy is relative to hcp Cd, Mn's fitted energy, black P (measured enthalpies usually start from red P or else from white P, which lies higher) and O₂'s fitted energy.", "Our list of phases has no other structure of this formula, so none was compared.", "In our tests on oxides of divalent Mn or Ni, the gap in r²SCAN with a U was mostly too narrow, by up to 1.8 eV.", "r²SCAN+U can choose the wrong magnetic order, or give one to a crystal that really has none."], "caution": "Some of these results are doubtful; see the notes after them.", "values": {"formation_energy_eV_per_atom": -2.213, "energy_above_hull_meV_per_atom": 21, "band_gap_eV": 2.24, "gap_is_direct": false, "least_direct_gap_eV": 2.33, "density_g_per_cm3": 4.67, "volume_Å3_per_atom": 12.84, "magnetic_order": "ferromagnetic", "kind_of_order_is_decided_in_this_method": false, "net_moment_μB_per_formula_unit": 5.0, "dimensions_of_bonding": 3, "is_polar": false, "nearest_neighbours_Å": {"P–O": 1.54, "Mn–O": 2.11, "Cd–O": 2.21}, "neighbours": {"Cd": "6 O (5 at 2.21 to 2.30 and 1 at 2.94 Å) [2 more O at 3.29 to 3.32 Å]", "Mn": "6 O (2 at 2.11, 2 at 2.14 and 2 at 2.56 Å) [MnO₆ octahedron, uneven bonds, angles 74 to 106°]", "P": "4 O (2 at 1.54 and 2 at 1.55 Å)", "O1": "1 P at 1.54 Å, 2 Cd at 2.28 and 2.94 Å and 1 Mn at 2.56 Å", "O2 and O3": "1 P at 1.54 to 1.55 Å, 1 Mn at 2.11 to 2.14 Å and 1 Cd at 2.24 to 2.30 Å", "O4": "1 P at 1.55 Å and 2 Cd at 2.21 and 2.28 Å"}, "shortest_distances_of_other_pairs_Å": {"Cd–P": 3.13, "Cd–Mn": 3.38, "Cd–Cd": 3.48}, "lowest_mixture_of_other_formulas": [{"formula": "Cd3(PO4)2", "space_group": "P2_1/c", "share_of_atoms": 0.667, "formation_energy_eV_per_atom": -2.136, "structure_is_from": "the Materials Project"}, {"formula": "Mn3(PO4)2", "space_group": "P2_1/c", "share_of_atoms": 0.333, "formation_energy_eV_per_atom": -2.431, "structure_is_from": "the Materials Project"}], "energy_above_that_mixture_meV_per_atom": 21}, "structure": {"cell": {"a": 5.187, "b": 5.237, "c": 6.881, "alpha": 79.62, "beta": 87.49, "gamma": 65.24}, "sites": [["Cd", "2i", 0.3, 0.2524, 0.301], ["Mn", "1a", 0, 0, 0], ["P", "2i", 0.3509, 0.3743, 0.7884], ["O", "2i", 0.156, 0.6944, 0.7291], ["O", "2i", 0.2459, 0.238, -0.0265], ["O", "2i", 0.3429, 0.6584, 0.1752], ["O", "2i", 0.3584, 0.2042, 0.6245]], "relaxed_in": "r²SCAN+U (U = 1.7 eV on Mn)", "before_relaxation": {"source": "a calculated one from the Open Quantum Materials Database", "space_group": "P-1", "cell": {"a": 4.872, "b": 5.553, "c": 6.72, "alpha": 74.69, "beta": 84.04, "gamma": 69.64}, "sites": [["Cd", "2i", 0.2889, 0.2717, 0.3243], ["Mn", "1a", 0, 0, 0], ["P", "2i", 0.3678, 0.3353, 0.7864], ["O", "2i", 0.2044, 0.6233, 0.6731], ["O", "2i", 0.2347, 0.2479, 0.0013], ["O", "2i", 0.311, 0.6851, 0.1886], ["O", "2i", 0.3514, 0.1352, 0.665]]}}, "notes_on_the_results": {"notes": ["DFT reaches this structure both by itself and after a learned potential has taken the relaxation's first steps. No distortion of lower symmetry was looked for, except any that an order of spins or orbitals brings, so the crystal may be unstable against one.", "Another state ties with parallel spins, which are shown by convention.", "The lowest orders that were compared lie within 1 meV per magnetic atom of each other, so in this method the crystal would order only below about 10 K, if at all, unless other pairs of spins couple more strongly.", "The crystal's relaxation moved far from the starting structure.", "Through its 6 O, Cd shares edges with 1 Cd, 1 Mn and 1 P, and corners with 2 Cd (Cd–O–Cd 167°), 2 Mn and 4 P. Through its 6 O, Mn shares edges with 2 Cd, and corners with 4 Cd and 6 P. Through its 4 O, P shares an edge with 1 Cd, and corners with 4 Cd and 3 Mn.", "The magnetic order is undecided, since the lowest states are too close to rank with confidence.", "The gap depends on the order: in r²SCAN+U and on the same k-points, another state, with opposed spins and no net moment, has a gap that is 0.07 eV wider.", "Occupations of the d shells' natural orbitals, out of 1 for each spin, with U = 1.7 eV on Mn: Mn, majority 1.00 × 3, 0.99 × 2 and minority 0.10, 0.05, 0.03, 0.02 × 2.", "The band gap is indirect, from a point near k = (0.43, 0.13, −0.41) to Γ. Both edges of the gap belong to the majority spin. The least direct gap within one spin lies at Γ. Here k is in the reciprocal axes of the conventional cell."]}, "run_times": {"relaxation_and_ground_state": ["The learned potential PET-OMat, first guess at the structure, which DFT may not use (13 atoms): 10 s on 4 vCPUs (AMD EPYC).", "r²SCAN+U single point, 6 runs (13 atoms, spin-polarised): from 24 s (60 k-points, light settings) to 39 s (60 k-points) on 4 vCPUs (Intel Xeon), summing to 3.0 min.", "r²SCAN+U single point, 16 runs (spin-polarised): from 4 s (26 atoms, 30 k-points, light settings) to 37 s (26 atoms, 126 k-points) on 16 vCPUs, summing to 4.1 min.", "r²SCAN+U relaxation, 6 runs (spin-polarised): from 11 s (13 atoms, 60 k-points, 10 steps) to 53 s (26 atoms, 32 k-points, 13 steps) on 16 vCPUs, summing to 2.1 min.", "r²SCAN+U single point with band energies, 2 runs (13 atoms, 252 k-points, spin-polarised): 34 s (bands at 15 k-points) and 40 s (bands at 196 k-points) on 16 vCPUs (Intel Xeon).", "Together these used 2.2 vCPU-hours."]}}